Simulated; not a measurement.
{"formula": "CrOBr", "space_group": "Pmmn", "property": "surface energy and band edges", "of": {"face": "(0 0 1)", "termination": "Br, with Cr at 1.84 Å beneath it as cut"}, "method": {"name": "r²SCAN+U+rVV10 (U = 1 eV on Cr) on a slab, with HSE06 for the band edges that are marked so", "program": "dft", "known_error": "Magnets with a gap are untested, and on ten faces of other crystals ionisation energies were on average 0.8 eV too low in r²SCAN and 0.4 eV off in HSE06, and up to 1.7 and 1.1 too low. No slab in those tests had a U."}, "notes": ["The slab was started in the crystal's magnetic order, and no other was tried at the face.", "Layers, chains or molecules can stay where the learned potential left them, with forces under the limit, so the outer atoms' moves are unsure.", "The moments are sizes, for each element's outermost atoms, however deep those lie. Each is within a sphere whose radius is about 0.4 of its atom's shortest bond, so a change in that bond at the face changes the value by that alone.", "The cut breaks no bond between nearest neighbours.", "With a U, the d or f electrons at a face may have several states, and no other was sought.", "The slab is bare and stoichiometric. A learned potential (PET-OMat) chose its cut and starting positions, from which r²SCAN+U+rVV10 relaxed it, with its middle held. A reconstruction may have been missed.", "The remaining notes are on the crystal's structure and ground state.", "In our tests on oxides, the gap in r²SCAN with a U missed measured ones by 0.5 eV on average, and was about as often too wide as too narrow.", "r²SCAN+U+rVV10 can choose the wrong magnetic order, or give one to a crystal that really has none."], "caution": "The crystal's structure or ground state is in some doubt; see the notes after the results.", "structure": {"origin_choice": 2, "cell": {"a": 3.29, "b": 3.858, "c": 8.224}, "sites": [["Cr", "2a", 0.25, 0.25, 0.1003], ["O", "2b", 0.25, 0.75, 0.0486], ["Br", "2b", 0.25, 0.75, 0.6755]], "relaxed_in": "r²SCAN+U+rVV10 (U = 1 eV on Cr)", "starting_structure": "a measured one from the Crystallography Open Database", "slab": {"atoms": 18, "thickness_A": 24.7, "surface_cell": {"a": 3.29, "b": 3.86, "gamma": 90.0}}}, "values": {"surface_energy_J_per_m2": 0.14, "cleavage_energy_meV_per_A2": 17.2, "ionisation_energy_eV": 6.23, "electron_affinity_eV": 4.73, "ionisation_energy_hse06_eV": 6.94, "electron_affinity_hse06_eV": 4.18, "gap_at_face_eV": 1.51, "tensile_surface_stress_averaged_over_directions_N_per_m": 0.0, "outer_atoms_move_out_from_slab_middle_A": {"Br": 0.0}, "moment_within_spheres_of_topmost_atoms_μB": {"Cr": 2.47}, "their_moment_within_spheres_in_the_crystal_μB": {"Cr": 2.47}}, "ground_state": {"method": "r²SCAN+U+rVV10", "program": "dft", "energy_above_hull_meV_per_atom": 59, "magnetic_order": "ferromagnetic", "kind_of_order_is_decided_in_this_method": false}, "notes_on_the_results": {"notes": ["The remaining notes are on the crystal's structure and ground state.", "The magnetic order is undecided, since the lowest states are too close to rank with confidence.", "The gap depends on the order: in r²SCAN+U+rVV10 and on the same k-points, another state, with opposed spins and no net moment, has a gap that is 0.16 eV wider."]}, "run_times": {"this_property": ["The learned potential PET-OMat, first guess at the structure, which DFT may not use (6 atoms): 13 s on 4 vCPUs (AMD EPYC).", "The learned potential PET-OMat, screening and relaxations of candidate slabs (at most 96 atoms, 12 faces): 2.4 min on 16 vCPUs (AMD EPYC).", "r²SCAN+U+rVV10 relaxation in a fixed cell, 2 runs (25 k-points, spin-polarised, cell with vacuum, 2 steps): 6 s (12 atoms) and 8 s (18 atoms) on 16 vCPUs (AMD EPYC).", "r²SCAN+U+rVV10 single point, 3 runs (spin-polarised): from 15 s (6 atoms, 126 k-points) to 24 s (12 atoms, 16 k-points, cell with vacuum) on 4 vCPUs (Intel Xeon), summing to 59 s.", "r²SCAN+U+rVV10 single point (18 atoms, 42 k-points, spin-polarised, cell with vacuum): 15 s on 16 vCPUs (AMD EPYC).", "r²SCAN+U+rVV10 single point with band energies (18 atoms, 42 k-points, bands at 44 k-points, spin-polarised, cell with vacuum): 27 s on 16 vCPUs (AMD EPYC).", "r²SCAN+U+rVV10 single point with band energies (6 atoms, 64 k-points, bands at 1 k-point, spin-polarised): 8 s on 4 vCPUs (Intel Xeon).", "HSE06 single point with band energies (6 atoms, 64 k-points, bands at 2 k-points, spin-polarised): 15 s on 16 vCPUs (AMD EPYC).", "HSE06 single point (12 atoms, 16 k-points, spin-polarised, cell with vacuum): 21 s on 16 vCPUs (AMD EPYC).", "Together these used 68 vCPU-minutes."]}}